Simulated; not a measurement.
{"formula": "TiRu3O8", "space_group": "Immm", "property": "Mössbauer parameters", "of": {"nucleus": "99Ru"}, "method": {"name": "r²SCAN", "program": "dft", "known_error": "In our tests its isomer shifts missed 11 measured ones by 0.06 mm/s on average, of a range of 1.9."}, "notes": ["The parameters are for atoms at rest. Velocities are for the γ ray of 89.4 keV. The coupling is eQVzz, for the excited level's tabulated quadrupole moment Q of +231 mb (Stone, IAEA, INDC(NDS)-0833, 2021). A site's number counts its element's sites in the structure's order.", "The hyperfine field rests on the calculated magnetic order, leaves out its orbital and dipolar parts, which can be as large, and isn't given as a value. In our tests on two oxides, with parallel spins, it was 0.9 and 2.9 times the measured one.", "The isomer shift is against Ru metal, from the density at the nucleus by a straight line that is fitted to the measured shifts of 11 sites. Four of those are complex ions, which we calculated in salts of our own choice. We haven't compared this nucleus's calculated couplings with measured ones.", "The gradients are those of the magnetic state, whose order, uneven filling of the orbitals or slight distortion can give a site a gradient or an asymmetry that the structure's symmetry forbids.", "The gradient at Ru depends on how its open d shell is filled, which spin–orbit coupling, left out here, can change. In our tests on four salts of Fe with nearly degenerate d orbitals, the splittings were mostly 1.6 to 3 times too large.", "Where the asymmetry is near 1, the signs and Vzz's axis say little.", "The remaining notes are on the crystal's structure and ground state.", "Without a U, r²SCAN can turn an insulating oxide or halide with moments into a metal.", "r²SCAN can give a metal moments that are too large, or that the real one lacks, and can choose the wrong order."], "caution": "The crystal's structure or ground state is in some doubt; see the notes after the results.", "values": {"sites": {"Ru1": {"isomer_shift_mm_per_s": -0.29, "quadrupole_coupling_mm_per_s": -0.42, "Vzz_1e21_V_per_m2": -5.41, "asymmetry": 0.91, "Vzz_axis": "along a", "contact_hyperfine_field_T": null}, "Ru2": {"isomer_shift_mm_per_s": -0.24, "quadrupole_coupling_mm_per_s": 0.11, "Vzz_1e21_V_per_m2": 1.46, "asymmetry": 0.23, "Vzz_axis": "along b", "contact_hyperfine_field_T": null}}, "mean_isomer_shift_mm_per_s": -0.26}, "structure": {"cell": {"a": 5.901, "b": 6.562, "c": 6.548}, "sites": [["Ti", "2a", 0, 0, 0], ["Ru", "2b", 0, 0.5, 0.5], ["Ru", "4f", 0.2579, 0.5, 0], ["O", "4g", 0, 0.3082, 0], ["O", "4h", 0, 0.2101, 0.5], ["O", "8m", 0.2402, 0, 0.2002]], "relaxed_in": "r²SCAN", "starting_structure": "an ordered model of a disordered alloy, made by putting other elements into a structure from the Materials Project or the Crystallography Open Database and relaxing it with the learned potential PET-OMat"}, "ground_state": {"method": "r²SCAN", "program": "dft", "energy_above_hull_meV_per_atom": 43, "magnetic_order": "antiferromagnetic", "kind_of_order_is_decided_in_this_method": false}, "notes_on_the_results": {"notes": ["At Ru1 the calculation gives a contact hyperfine field of size 20.8 T.", "At Ru2, a coarser mesh of k-points changes the quadrupole coupling by 0.01 mm/s.", "At Ru2 the calculation gives a contact hyperfine field of size 29.4 T.", "By Löwdin's projections, Ru1's d orbitals hold 6.27 electrons, and dxy + dx²−y² − (dxz + dyz)/2 − dz² is −0.24, with z along the axis of Vzz; Ru2's d orbitals hold 6.19 electrons, and dxy + dx²−y² − (dxz + dyz)/2 − dz² is −0.04, with z along the axis of Vzz. These counts move charge from anions to cations, so they compare only between sites with like neighbours, and to about 0.03 electron. A positive imbalance makes Vzz more positive, but uneven p orbitals, which aren't counted, often outweigh it.", "The remaining notes are on the crystal's structure and ground state.", "The magnetic order is undecided, since the lowest states are too close to rank with confidence.", "The ground state leaves out spin–orbit coupling, which is strong on Ru, and can change or remove the moments, and with them the order and any gap."]}, "run_times": {"this_property": ["r²SCAN single point with electric field gradients, 2 runs (24 atoms, spin-polarised): 31 s (360 k-points) and 84 s (700 k-points) on 16 vCPUs (AMD EPYC).", "r²SCAN single point (24 atoms, 360 k-points, spin-polarised): 67 s on 16 vCPUs (AMD EPYC).", "Together these used 49 vCPU-minutes."]}}